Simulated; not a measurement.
{"formula": "LaS2", "space_group": "Pnma", "property": "surface energy and band edges", "of": {"face": "(1 0 0)", "termination": "S, with LaS at 0.20 Å beneath it as cut"}, "method": {"name": "r²SCAN on a slab, with HSE06 for the band edges that are marked so", "program": "dft", "known_error": "In our tests on ten faces, ionisation energies were on average 0.4 eV off in HSE06 and 0.8 in r²SCAN, and up to 1.1 and 1.7 too low (MgO), and seven faces' affinities 0.3 and 0.4 eV off on average, and up to 0.9 and 1.2; the surface energy is untested."}, "notes": ["The cut breaks 17.5 La–S (2.91 to 3.18 Å) and 2.9 S–S (2.10 Å) bonds per nm², for the two new faces together.", "The slab is bare and stoichiometric. A learned potential (PET-OMat) chose its cut and starting positions, from which r²SCAN relaxed it, with its middle held. A reconstruction may have been missed."], "structure": {"cell": {"a": 8.185, "b": 16.42, "c": 4.165}, "sites": [["La", "8d", 0.1301, 0.1116, 0.2161], ["S", "4c", 0.0995, 0.25, 0.6591], ["S", "4c", 0.3939, 0.25, 0.1432], ["S", "8d", 0.1255, 0.5672, 0.2378]], "relaxed_in": "r²SCAN", "starting_structure": "a calculated one from the Materials Project", "slab": {"atoms": 72, "thickness_A": 24.6, "surface_cell": {"a": 4.16, "b": 16.42, "gamma": 90.0}}}, "values": {"surface_energy_J_per_m2": 0.75, "ionisation_energy_eV": 5.31, "electron_affinity_eV": 4.4, "ionisation_energy_hse06_eV": 5.65, "electron_affinity_hse06_eV": 4.35, "gap_at_face_eV": 0.92, "tensile_surface_stress_averaged_over_directions_N_per_m": -0.2, "outer_atoms_move_out_from_slab_middle_A": {"S": {"least": -0.51, "greatest": 0.38}}}, "ground_state": {"method": "r²SCAN", "program": "dft", "energy_above_hull_meV_per_atom": 0, "magnetic_order": "none"}, "notes_on_the_results": {"notes": ["Relaxing forms new S–S bonds of 2.07 Å in place of severed ones.", "Another cut of this face gives 0.73 J/m².", "The remaining notes are on the crystal's structure and ground state.", "The crystal's relaxation began in space group Pna2_1 with 24 atoms in the primitive cell, and ended within 0.03 Å of the higher symmetry of space group Pnma.", "At its size, the gap in r²SCAN is typically 20 to 40% too narrow, by our tests, and can be under half the real one."]}, "run_times": {"this_property": ["The learned potential PET-OMat, first guess at the structure, which DFT may not use (24 atoms): 10 s on 4 vCPUs (AMD EPYC).", "The learned potential PET-OMat, screening and relaxations of candidate slabs, 3 runs (at most 128 atoms): from 47 s (1 face) to 7.9 min (16 faces) on 16 vCPUs (AMD EPYC), summing to 9.7 min.", "r²SCAN relaxation in a fixed cell, 10 runs (cell with vacuum): from 15 s (24 atoms, 18 k-points, 4 steps) to 2.2 min (144 atoms, 4 k-points, 6 steps) on 16 vCPUs (AMD EPYC), summing to 12 min.", "r²SCAN single point, 16 runs: from 12 s (24 atoms, 70 k-points) to 2.1 min (144 atoms, 6 k-points, cell with vacuum) on 16 vCPUs (AMD EPYC), summing to 11 min.", "r²SCAN single point, 2 runs (cell with vacuum): 16 s (24 atoms, 8 k-points) and 27 s (48 atoms, 4 k-points) on 4 vCPUs (AMD EPYC).", "r²SCAN single point with band energies, 5 runs (cell with vacuum): from 54 s (48 atoms, 28 k-points, bands at 26 k-points) to 5.5 min (144 atoms, 6 k-points, bands at 12 k-points) on 16 vCPUs (AMD EPYC), summing to 14 min.", "r²SCAN single point with band energies, 2 runs (24 atoms, bands at 1 k-point): 21 s (30 k-points) and 25 s (32 k-points) on 4 vCPUs (AMD EPYC).", "HSE06 single point with band energies (24 atoms, 30 k-points, bands at 1 k-point): 35 s on 32 vCPUs (AMD EPYC).", "HSE06 single point, 5 runs (cell with vacuum): from 31 s (24 atoms, 8 k-points) to 4.2 min (96 atoms, 2 k-points) on 16 vCPUs (AMD EPYC), summing to 13 min.", "Together these used 16 vCPU-hours.", "These runs were for 5 cuts of its faces together."]}}